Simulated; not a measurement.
{"formula": "CoNiIr2", "space_group": "I-4m2", "property": "electric field gradients and quadrupole couplings", "method": {"name": "r²SCAN", "program": "our DFT code", "known_error": "These runs use our DFT code's usual PAW data, as the ground state did."}, "notes": ["The gradients are for atoms at rest. Vzz is the tensor's principal value of largest size. A coupling is the size of eQVzz/h, for the isotope's tabulated quadrupole moment Q (Stone, IAEA, INDC(NDS)-0833, 2021). A site's number counts its element's sites in the structure's order.", "Spin–orbit coupling is left out, which can move the gradients at and beside Ir. In our tests it moved some heavy elements' by next to nothing, and Bi's in Bi₂Se₃ by over half.", "The gradients are those of the magnetic state, whose order, uneven filling of the orbitals or slight distortion can give a site a gradient or an asymmetry that the structure's symmetry forbids. Where it makes a site's atoms differ, the largest is given. An NQR line leaves out the hyperfine field of that order, which would split it.", "The remaining notes are on the crystal's structure and ground state.", "r²SCAN puts the magnetic metals Cr, Fe and Co too low in energy beside many of their compounds, so one that has been made can seem unstable, most of all where that element is among its competing phases.", "r²SCAN can give a metal moments that are too large, or that the real one lacks, and can choose the wrong order."], "caution": "Some of these results are doubtful; see the notes after them.", "values": {"sites": {"Co": {"Vzz_1e21_V_per_m2": 2.26, "asymmetry": 0.26, "isotope": "59Co", "quadrupole_coupling_size_MHz": 23.0, "highest_NQR_line_MHz": 4.89}, "Ni": {"Vzz_1e21_V_per_m2": 0.31, "asymmetry": 0.97, "isotope": "61Ni", "quadrupole_coupling_size_MHz": 1.22, "highest_NQR_line_MHz": 0.703}, "Ir1": {"Vzz_1e21_V_per_m2": -4.07, "asymmetry": 0.02, "Vzz_axis": "along c", "isotope": "191Ir", "quadrupole_coupling_size_MHz": 80.3, "highest_NQR_line_MHz": 40.1}, "Ir2": {"Vzz_1e21_V_per_m2": -2.6, "asymmetry": 0.29, "Vzz_axis": "along c", "isotope": "191Ir", "quadrupole_coupling_size_MHz": 51.3, "highest_NQR_line_MHz": 26.0}}}, "structure": {"cell": {"a": 3.661, "c": 7.478}, "sites": [["Co", "2a", 0, 0, 0], ["Ni", "2c", 0, 0.5, 0.25], ["Ir", "2b", 0, 0, 0.5], ["Ir", "2d", 0, 0.5, 0.75]], "relaxed_in": "r²SCAN", "starting_structure": "a calculated one from the Alexandria database"}, "ground_state": {"method": "r²SCAN", "program": "our DFT code", "energy_above_hull_meV_per_atom": 35, "magnetic_order": "antiferromagnetic"}, "repeats": [{"of": "a calculation of field gradients", "report": ["Electric field gradients at Ir, by VASP in r²SCAN, for the crystal at rest. Vzz is the tensor's principal value of largest size, in 10²¹ V/m², and η its asymmetry. C_Q is the size of eQVzz/h, for ¹⁹¹Ir, which has spin 3/2 and Q = +816 mb. Every atom is held where it was in our DFT code's calculation of the field gradients.", "Ir1: Vzz = −6.53 along c and η = 0.04, so ¹⁹¹Ir has C_Q = 129 MHz and its NQR line at 64.4 MHz.", "Ir2: Vzz = −5.21 along c and η = 0.16, so ¹⁹¹Ir has C_Q = 103 MHz and its NQR line at 51.6 MHz.", "Of these sites Ir1 counts, since its gradient is the largest.", "Vzz at other sites: Co +1.84, Ni −0.31.", "Spin–orbit coupling is left out, which can move the gradients at and beside Ir.", "The number of sites follows from the structure, which the repeat holds, so it isn't checked.", "In our repeats of about 150 crystals, VASP's gradients of over 10²¹ V/m² at Os to Hg differed in size from those of our DFT code by a median 19%, and were the larger four times in five."]}], "notes_on_the_results": {"notes": ["By Löwdin's projections in our DFT code, Ir1's d orbitals hold 7.96 electrons, and dxy + dx²−y² − (dxz + dyz)/2 − dz² is +0.07, with z along the axis of Vzz; Ir2's d orbitals hold 7.94 electrons, and dxy + dx²−y² − (dxz + dyz)/2 − dz² is +0.08, with z along the axis of Vzz. These counts move charge from anions to cations, so they compare only between sites with like neighbours, and to about 0.03 electron. A positive imbalance makes Vzz more positive, but uneven p orbitals, which aren't counted, often outweigh it.", "The gradient at Ir1 and Ir2 is less sure than the known error says.", "The gradient at Ni is less sure than the known error says. In our repeats of gradients over 0.3 × 10²¹ V/m² that passed our other checks, our DFT code's and VASP's sizes differed by over a quarter at 17 of 48 sites of Ni, against 4% of the sites of most other elements.", "At Co and Ni, a coarser mesh of k-points may change the gradient by up to a quarter, or by 0.04 × 10²¹ V/m² where it is small.", "Where the asymmetry is near 1, Vzz's sign and axis say little."]}, "run_times": {"this_property": ["Our DFT code, r²SCAN single point with electric field gradients (8 atoms, 4,200 k-points, spin-polarised): 4.6 min on 16 vCPUs (Intel Xeon).", "Our DFT code, r²SCAN single point with electric field gradients on a coarser k-mesh as a check (8 atoms, 2,304 k-points, spin-polarised): 3.2 min on 16 vCPUs (Intel Xeon).", "Our DFT code, r²SCAN single point (8 atoms, 882 k-points, spin-polarised): 2.5 min on 16 vCPUs (AMD EPYC).", "Together these used 2.7 vCPU-hours."]}}